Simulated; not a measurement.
{"formula": "LaGaF6", "space_group": "Fm-3m", "property": "infrared spectrum", "method": {"name": "r²SCAN, from the harmonic vibrations at Γ and the Born charges", "program": "dft", "known_error": "In our tests of r²SCAN on 200 measured infrared and Raman lines of 41 crystals, half of the frequencies were within 1.6% and nine in ten within 7%, soft ones worst, but no intensity was compared with a measurement."}, "notes": ["By symmetry, the optical modes are A1g + Eg + T2g, seen in Raman spectra alone; 3T1u, seen in infrared spectra alone; and T1g + T2u, seen in neither.", "Only a few kinds of bond are examined in naming a mode's motion, so it may also stretch others.", "The lines are at their harmonic, transverse frequencies, and a negative one is imaginary. Stability away from Γ wasn't calculated. Intensities are areas, averaged over directions and for a mole of the formula as it's written. A relative one has the largest as 100, and is null where symmetry forbids the line. Only the main shares of the kinetic energy are given.", "The remaining notes are on the crystal's structure and ground state.", "The gap of a halide in r²SCAN is typically 25 to 35% too narrow, by our tests."], "caution": "Some of these results are doubtful; see the notes after them.", "structure": {"cell": {"a": 8.439}, "sites": [["La", "4a", 0, 0, 0], ["Ga", "4b", 0.5, 0.5, 0.5], ["F", "24e", 0.2761, 0, 0]], "relaxed_in": "r²SCAN", "starting_structure": "a calculated one from the Alexandria database"}, "values": {"infrared_active_lines": 3, "strongest_line_cm-1": 489, "its_intensity_km_per_mol": 1825, "total_intensity_km_per_mol": 2647, "highest_polar_longitudinal_frequency_cm-1": 599, "lines": [{"frequency_cm-1": -27, "symmetry": "T1g", "relative_intensity": null, "raman_active": false, "kinetic_energy": "F 100%", "motion": "turns GaF₆ groups"}, {"frequency_cm-1": 148, "symmetry": "T2u", "relative_intensity": null, "raman_active": false, "kinetic_energy": "F 100%", "motion": "bends GaF₆ groups"}, {"frequency_cm-1": 157, "symmetry": "T1u", "relative_intensity": 39, "raman_active": false, "kinetic_energy": "F 57%, La 43%"}, {"frequency_cm-1": 249, "symmetry": "T2g", "relative_intensity": null, "raman_active": true, "kinetic_energy": "F 100%", "motion": "bends GaF₆ groups"}, {"frequency_cm-1": 286, "symmetry": "T1u", "relative_intensity": 6, "raman_active": false, "kinetic_energy": "Ga 65%, F 21%", "motion": "bends GaF₆ groups"}, {"frequency_cm-1": 412, "symmetry": "Eg", "relative_intensity": null, "raman_active": true, "kinetic_energy": "F 100%", "motion": "stretches Ga–F antisymmetrically"}, {"frequency_cm-1": 489, "symmetry": "T1u", "relative_intensity": 100, "raman_active": false, "kinetic_energy": "F 87%", "motion": "stretches Ga–F antisymmetrically"}, {"frequency_cm-1": 626, "symmetry": "A1g", "relative_intensity": null, "raman_active": true, "kinetic_energy": "F 100%", "motion": "stretches Ga–F symmetrically"}]}, "ground_state": {"method": "r²SCAN", "program": "dft", "energy_above_hull_meV_per_atom": 82, "magnetic_order": "none"}, "notes_on_the_results": {"notes": ["The Born charges, as means over directions and each element's atoms, are 3.86 for La, 3.37 for Ga and −1.21 for F. A line's dipole needn't follow from the mean Born charges, since their principal values run from −2.26 to −0.68 for F. A flat surface's strongest phonon polariton, at which the permittivity is −1, lies at 562 cm⁻¹.", "The lowest vibration at Γ, at 27i cm⁻¹, is too near zero to tell whether the crystal would distort."]}, "run_times": {"this_property": ["r²SCAN DFPT Γ-point phonons, permittivity and Born charges with their ground state (8 atoms, 4×4×4 k-mesh, further k-points of its own for the field's response): 41 s on 4 vCPUs (Intel Xeon)."]}}